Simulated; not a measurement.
{"formula": "Hf12TiAl3", "space_group": "P4/mmm", "property": "relaxed structure and formation energy", "method": {"name": "r²SCAN", "program": "dft", "known_error": "On alloys and other crystals with few anions or none in our tests, it missed measured formation enthalpies by 0.05 eV per atom and volumes by 1.5% on average. Its competing phases and elements may have used any of our builds. Put on one zero, their energies agreed within 0.13 meV per atom in nine of ten, but about one magnetic run in fifty ended in another state."}, "notes": ["A learned potential took the relaxation's first steps, and DFT finished it. No distortion of lower symmetry was looked for, except any that an order of spins or orbitals brings, so the crystal may be unstable against one.", "The values with spin–orbit coupling rest on a further run, with no atom moved. All the others leave it out.", "The hull is built from a list of measured and predicted phases of these elements, in the same method. Most of those were relaxed by a learned potential and then loosely by DFT, which in a few left the potential's cell as it was.", "In our tests the cohesive energies of 22 transition metals missed by 0.4 eV per atom on average, and a compound carries its elements' errors in proportion.", "The states at the Fermi level are averaged over about 0.1 eV.", "A label such as Hf1 counts that element's sites, in the structure's order.", "The formation energy is relative to hcp Hf, ω-Ti (lower in r²SCAN than its usual form) and fcc Al.", "Our list of phases has no other structure of this formula, so none was compared."], "structure": {"cell": {"a": 4.341, "c": 17.372}, "sites": [["Hf", "1a", 0, 0, 0], ["Hf", "1b", 0, 0, 0.5], ["Hf", "2g", 0, 0, 0.2535], ["Hf", "4i", 0, 0.5, 0.1267], ["Hf", "4i", 0, 0.5, 0.3765], ["Ti", "1c", 0.5, 0.5, 0], ["Al", "1d", 0.5, 0.5, 0.5], ["Al", "2h", 0.5, 0.5, 0.2517]], "relaxed_in": "r²SCAN", "before_relaxation": {"source": "a calculated one from the Alexandria database", "space_group": "P4/mmm", "cell": {"a": 4.353, "c": 17.403}, "sites": [["Hf", "1a", 0, 0, 0], ["Hf", "1b", 0, 0, 0.5], ["Hf", "2g", 0, 0, 0.2529], ["Hf", "4i", 0, 0.5, 0.1262], ["Hf", "4i", 0, 0.5, 0.3763], ["Ti", "1c", 0.5, 0.5, 0], ["Al", "1d", 0.5, 0.5, 0.5], ["Al", "2h", 0.5, 0.5, 0.2514]]}}, "values": {"formation_energy_eV_per_atom": -0.156, "energy_above_hull_meV_per_atom": 42, "cohesive_energy_eV_per_atom": 5.89, "band_gap_eV": 0.0, "states_at_fermi_level_per_eV_per_atom": 0.94, "unenhanced_sommerfeld_coefficient_mJ_per_K2_per_mol_of_atoms": 2.22, "density_g_per_cm3": 11.52, "volume_Å3_per_atom": 20.46, "magnetic_order": "none", "formation_energy_with_spin_orbit_eV_per_atom": -0.155, "band_gap_with_spin_orbit_eV": 0.0, "states_at_fermi_level_with_spin_orbit_per_eV_per_atom": 0.96, "dimensions_of_bonding": 3, "is_polar": false, "nearest_neighbours_Å": {"Hf–Al": 3.05, "Hf–Hf": 3.05, "Hf–Ti": 3.07}, "neighbours": {"Hf1": "4 Ti at 3.07 Å and 8 Hf at 3.09 Å [cuboctahedron]", "Hf2, Hf3 and Hf5": "8 Hf at 3.05 to 3.09 Å and 4 Al at 3.05 to 3.07 Å [cuboctahedron]", "Hf4": "8 Hf (4 at 3.07 and 4 at 3.09 Å), 2 Al at 3.07 Å and 2 Ti at 3.09 Å [cuboctahedron]", "Ti": "12 Hf (4 at 3.07 and 8 at 3.09 Å) [cuboctahedron]", "Al1 and Al2": "12 Hf at 3.05 to 3.07 Å [cuboctahedron]"}, "lowest_mixture_of_other_formulas": [{"formula": "Hf", "share_of_atoms": 0.528}, {"formula": "Hf4Al3", "space_group": "P6/mmm", "share_of_atoms": 0.389, "formation_energy_eV_per_atom": -0.446, "structure_is_from": "the Materials Project"}, {"formula": "Ti3Al", "space_group": "P6_3/mmc", "share_of_atoms": 0.083, "formation_energy_eV_per_atom": -0.296, "structure_is_from": "the Materials Project"}], "energy_above_that_mixture_meV_per_atom": 42}, "notes_on_the_results": {"notes": ["No lower state came from starting with parallel or opposed spins."]}, "run_times": {"relaxation_and_ground_state": ["The learned potential PET-MAD, first guess at the structure, which DFT may not use (16 atoms): 18 s on 4 vCPUs (AMD EPYC).", "r²SCAN single point, 14 runs (16 atoms): from 17 s (100 k-points, light settings) to 1.8 min (98 k-points, spin-polarised, light settings) on 4 vCPUs (Intel Xeon), summing to 11 min.", "r²SCAN single point, 6 runs: from 40 s (16 atoms, 98 k-points, spin-polarised, light settings) to 69 s (32 atoms, 50 k-points, spin-polarised, light settings) on 16 vCPUs (Intel Xeon), summing to 4.6 min.", "r²SCAN relaxation (16 atoms, 144 k-points, 4 steps): 23 s on 16 vCPUs (Intel Xeon).", "r²SCAN single point with band energies (16 atoms, 243 k-points, bands at 100 k-points): 21 s on 16 vCPUs (Intel Xeon).", "r²SCAN single point with density of states (16 atoms, 98 k-points, 784-point k-mesh for the density of states): 26 s on 16 vCPUs (Intel Xeon).", "r²SCAN+SOC single point with density of states (16 atoms, 98 k-points, 784-point k-mesh for the density of states): 60 s on 16 vCPUs (AMD EPYC).", "Together these used 2.5 vCPU-hours."]}}